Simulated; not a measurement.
{"material": "amorphous SiO₂/largely crystalline HfO₂ with an oxide layer of W, at 3.6×10¹⁴ cations/cm²", "family": "thinner and thicker dipole layers between amorphous silica and largely crystalline hafnia", "design": {"dopant": "W", "codopant": null, "share": 50, "cations": 4}, "added_cations_1e14_per_cm2": {"W": 3.63}, "method": "Learned potentials made this structure. NEP89 quenched the two films, and PET-MAD relaxed them, and then, with every mass set to 25 u, melted the middle of the stack at 5000 K, held it at 3200 K for 4.5 ps, cooled it to 1400 K in 9 ps and then to 100 K, and relaxed it. r²SCAN at 500 eV (PAW, Γ point, dipole correction) then relaxed it for up to 12 steps, towards 0.12 eV/Å. Atoms tagged 0 stayed where the potentials put them, and those tagged 2 moved as one body. The undoped stacks' and crystalline oxides' values were calculated beforehand in the DFT code, with the same PAW files. A threshold shift is the vacuum step of a blank, which is the same stack with a layer of HfO₂, less this stack's. The blank's layer has as many cations as this one. What HSE06 adds to the blank is taken from a blank with eight. No cell was tested for whether bonds still join the silica to the hafnia.", "check_against_measurements": "At this dose the method failed its check. With La, Al and Y, mean shifts from the blank were 0.165 V off, where predicting no shift gives 0.166, though the three came out in the measured order. From the stack with no layer, which wasn't the check's zero, they were 0.05 V off. The measured values were interpolated or scaled from other doses, and the other elements and quantities are unchecked at this one. No measured shift was compared for W.", "limits": "There is no silicon channel, gate metal or fixed charge, and the layer was put at the interface by hand. The potentials have no explicit long-range electrostatics. PET-MAD's energies favour large dipoles more than r²SCAN's do, so it probably exaggerates differences between layers. The slab's free faces can set its gap. The melt's height is fixed by an assumed volume for each oxide, which the added thickness mostly repeats.", "note": "This is one small glass. Its step scatters from glass to glass by 0.6 to 1.2 V, depending on the layer, so only the mean of many is a prediction. A state's shares are as the DFT code divides it among the atoms, and another division would give other shares.", "zero_of_the_shifts": "The blank only adds HfO₂ to HfO₂, which should shift nothing, yet its vacuum step lies 0.21 ± 0.05 V from that of the stack with no layer, for an unknown cause. So the zero of these shifts is unsure by about that much, and those from the blank were mostly more negative than the measured ones. This layer's mean shift is negative from the blank and positive from the stack with no layer, so the calculation doesn't show which way it moves a threshold.", "threshold_shift_of_all_cells_V": {"mean": -0.189, "standard_error": 0.075, "cells": 126, "mean_from_the_stack_with_no_layer": 0.023}, "r2SCAN": {"vacuum_step_hafnia_less_silica_eV": -1.309, "slab_gap_eV": 2.565, "highest_filled_state_shares": {"Si": 0.0, "O": 0.96, "Hf": 0.04, "W": 0.0}, "lowest_empty_state_shares": {"Si": 0.0, "O": 0.38, "Hf": 0.04, "W": 0.58}, "threshold_shift_V": -0.092, "largest_force_left_eV_per_angstrom": 0.269, "dopants": {"W": {"effective_coordination_number": 4.69, "oxygen_bond_angstrom": 1.849, "share_of_its_oxygens_on_Si": 0.0, "share_of_its_oxygens_on_Hf": 0.72}}, "Si_O_Si_bridges": 44, "oxygens_on_one_Si": 8, "O_O_bonds": 0}, "structure_from_the_learned_potentials": {"cell_angstrom": [10.5, 10.5, 29.0], "elements": "Si O O Si Si Si Si O O Si Si O Si O O O O O O Si O O Si O O O O Si O Si O Si O O O O O O Si O O O Si O Si O Si Si O Si O Si Si O O Si O O O O O O O Si O Si O O O O O O O O O Hf Hf Hf O O O Hf O Hf O Hf O Hf Hf Hf O O O Hf O O Hf Hf O O Hf Hf O O O Hf O O Hf O O Hf O O O O O Hf Hf O O Hf O O Hf O O Hf Hf O O O O O O O O O O O Hf O O O O W O O O W O W O O W O O O O O", "tags": "0001100000110101011101100110010111110111010011111000110111100100101010101212122222122221221121121121212111221112112121221122122221112112112111221111111111111111", "positions_angstrom": [[0.76, 0.581, 5.983], [4.452, 4.374, 8.149], [8.65, 3.185, 6.872], [3.545, 3.471, 12.25], [9.948, 5.195, 10.37], [4.683, 7.5, 6.682], [5.706, 1.906, 6.076], [0.191, 9.733, 6.69], [2.17, 0.05, 5.331], [8.631, 1.666, 6.283], [6.096, 6.892, 10.606], [4.513, 6.953, 10.357], [9.533, 9.768, 7.832], [0.033, 4.696, 13.844], [4.379, 6.017, 6.07], [0.604, 4.411, 11.203], [1.183, 1.844, 6.908], [1.583, 0.382, 10.84], [8.734, 5.312, 11.415], [8.011, 1.449, 11.913], [5.341, 3.475, 5.811], [5.668, 10.091, 9.394], [7.43, 4.47, 11.886], [3.704, 10.429, 7.586], [3.813, 7.754, 8.038], [4.196, 10.115, 11.529], [10.382, 6.726, 10.029], [9.352, 4.511, 7.476], [2.787, 3.875, 6.172], [1.036, 5.088, 12.619], [4.206, 8.718, 5.692], [2.927, 1.251, 17.609], [10.254, 9.964, 9.236], [2.948, 2.548, 18.671], [7.409, 4.445, 13.476], [6.798, 0.422, 11.6], [7.197, 1.58, 5.533], [6.338, 8.352, 11.317], [3.242, 4.31, 9.258], [6.245, 5.469, 11.376], [8.646, 0.603, 7.526], [3.816, 3.963, 10.728], [1.56, 3.396, 7.12], [2.054, 3.38, 8.665], [3.238, 7.195, 9.434], [2.474, 4.464, 12.95], [0.796, 7.63, 11.035], [3.125, 0.776, 11.076], [2.129, 8.094, 10.202], [7.62, 7.162, 7.831], [9.89, 1.242, 5.29], [4.726, 0.668, 8.616], [5.749, 9.845, 11.022], [3.019, 1.941, 12.186], [8.622, 8.436, 7.828], [0.051, 10.372, 10.759], [7.072, 6.819, 9.312], [3.801, 1.396, 9.722], [4.704, 3.409, 13.369], [9.582, 4.357, 9.072], [0.354, 4.46, 6.841], [0.033, 8.954, 11.571], [4.675, 0.869, 5.356], [4.265, 4.461, 6.525], [8.272, 1.506, 13.496], [3.661, 10.243, 5.96], [2.525, 5.764, 9.246], [8.454, 5.859, 7.247], [1.114, 6.691, 12.326], [5.608, 1.663, 7.693], [7.545, 2.928, 11.34], [6.298, 7.531, 6.944], [10.3, 1.665, 16.128], [6.687, 1.646, 23.708], [9.619, 7.451, 14.743], [5.249, 1.645, 22.182], [5.26, 10.293, 19.438], [0.004, 5.14, 22.178], [6.361, 10.394, 21.895], [9.132, 5.139, 23.646], [3.835, 6.9, 21.703], [10.499, 1.644, 22.179], [2.303, 4.344, 15.698], [5.246, 8.646, 22.188], [3.833, 10.398, 21.7], [7.834, 10.393, 23.28], [9.093, 3.385, 21.695], [9.339, 6.808, 19.596], [7.837, 6.892, 23.28], [7.838, 3.39, 23.278], [8.367, 2.114, 17.845], [8.805, 3.602, 15.493], [3.876, 8.65, 23.66], [4.557, 2.922, 15.272], [7.568, 6.829, 18.785], [9.087, 6.895, 21.695], [0.89, 9.142, 18.394], [8.03, 9.054, 17.412], [1.435, 8.645, 23.707], [2.807, 4.939, 19.616], [2.584, 6.895, 23.284], [4.56, 3.503, 19.571], [6.37, 3.393, 21.887], [5.241, 1.686, 20.105], [5.43, 9.327, 14.042], [6.203, 5.601, 17.853], [1.12, 3.392, 21.887], [6.693, 5.141, 23.708], [8.07, 1.66, 15.412], [7.19, 5.738, 16.184], [5.034, 8.42, 20.057], [2.586, 3.392, 23.281], [0.098, 1.962, 19.823], [10.177, 5.53, 16.334], [1.113, 6.894, 21.894], [9.841, 7.732, 17.676], [1.111, 10.396, 21.894], [8.446, 5.524, 14.725], [2.582, 10.396, 23.284], [9.128, 8.645, 23.65], [5.253, 5.387, 20.037], [3.648, 6.899, 19.63], [3.877, 1.645, 23.656], [3.842, 3.391, 21.699], [1.266, 3.697, 19.542], [6.362, 6.896, 21.896], [1.44, 5.142, 23.707], [10.498, 8.645, 22.18], [5.253, 5.142, 22.183], [4.647, 4.633, 16.303], [4.06, 0.166, 17.955], [10.294, 8.476, 20.04], [9.084, 10.395, 21.693], [5.978, 3.704, 18.261], [0.485, 3.392, 17.754], [6.688, 8.644, 23.71], [6.161, 1.993, 15.636], [1.936, 6.429, 17.371], [1.435, 1.648, 23.709], [3.117, 1.801, 16.11], [0.284, 3.663, 15.702], [7.149, 7.111, 13.888], [3.881, 5.144, 23.652], [9.127, 1.639, 23.653], [1.856, 6.706, 14.912], [0.425, 7.226, 15.906], [2.401, 8.358, 19.305], [10.444, 5.173, 19.972], [1.49, 0.574, 17.961], [5.854, 7.877, 14.821], [9.623, 10.315, 18.248], [9.998, 1.598, 18.036], [4.39, 6.574, 17.707], [1.132, 8.847, 16.387], [3.18, 5.878, 16.174], [8.219, 10.236, 15.938], [6.99, 10.044, 18.68], [9.418, 0.924, 11.241], [4.309, 6.866, 14.981], [6.362, 8.292, 16.506]]}, "structure_after_r2SCAN": {"cell_angstrom": [10.5, 10.5, 29.0], "elements": "Si O O Si Si Si Si O O Si Si O Si O O O O O O Si O O Si O O O O Si O Si O Si O O O O O O Si O O O Si O Si O Si Si O Si O Si Si O O Si O O O O O O O Si O Si O O O O O O O O O Hf Hf Hf O O O Hf O Hf O Hf O Hf Hf Hf O O O Hf O O Hf Hf O O Hf Hf O O O Hf O O Hf O O Hf O O O O O Hf Hf O O Hf O O Hf O O Hf Hf O O O O O O O O O O O Hf O O O O W O O O W O W O O W O O O O O", "tags": "0001100000110101011101100110010111110111010011111000110111100100101010101212122222122221221121121121212111221112112121221122122221112112112111221111111111111111", "positions_angstrom": [[0.76, 0.581, 5.983], [4.452, 4.374, 8.149], [8.65, 3.185, 6.872], [3.715, 3.506, 12.258], [10.023, 5.208, 10.36], [4.683, 7.5, 6.682], [5.706, 1.906, 6.076], [0.191, 9.733, 6.69], [2.17, 0.05, 5.331], [8.631, 1.666, 6.283], [6.157, 6.961, 10.656], [4.576, 6.996, 10.382], [9.533, 9.768, 7.832], [0.337, 4.926, 13.894], [4.379, 6.017, 6.07], [0.703, 4.466, 11.212], [1.183, 1.844, 6.908], [1.63, 0.421, 10.909], [8.851, 5.371, 11.45], [8.104, 1.536, 11.924], [5.341, 3.475, 5.811], [5.684, 10.112, 9.407], [7.547, 4.584, 12.014], [3.704, 10.429, 7.586], [3.813, 7.754, 8.038], [4.286, 10.191, 11.596], [10.458, 6.737, 9.998], [9.352, 4.511, 7.476], [2.787, 3.875, 6.172], [1.237, 5.197, 12.574], [4.206, 8.718, 5.692], [3.47, 1.617, 17.723], [10.294, 10.007, 9.217], [3.456, 2.852, 18.851], [7.648, 4.604, 13.614], [6.881, 0.526, 11.574], [7.197, 1.58, 5.533], [6.391, 8.432, 11.362], [3.265, 4.292, 9.27], [6.358, 5.597, 11.521], [8.646, 0.603, 7.526], [3.928, 3.943, 10.704], [1.56, 3.396, 7.12], [2.054, 3.38, 8.665], [3.294, 7.203, 9.451], [2.666, 4.552, 12.913], [0.863, 7.687, 10.972], [3.178, 0.818, 11.121], [2.187, 8.162, 10.141], [7.62, 7.162, 7.831], [9.89, 1.242, 5.29], [4.726, 0.668, 8.616], [5.822, 9.932, 11.036], [3.124, 2.002, 12.218], [8.622, 8.436, 7.828], [0.096, 10.418, 10.741], [7.096, 6.849, 9.335], [3.807, 1.395, 9.727], [4.903, 3.487, 13.354], [9.582, 4.357, 9.072], [0.354, 4.46, 6.841], [0.059, 8.981, 11.522], [4.675, 0.869, 5.356], [4.265, 4.461, 6.525], [8.476, 1.59, 13.486], [3.661, 10.243, 5.96], [2.581, 5.763, 9.322], [8.454, 5.859, 7.247], [1.295, 6.783, 12.251], [5.608, 1.663, 7.693], [7.614, 3.042, 11.459], [6.298, 7.531, 6.944], [10.753, 1.96, 16.287], [7.311, 2.024, 23.789], [9.97, 7.667, 14.8], [5.873, 2.023, 22.263], [5.787, 10.695, 19.571], [0.628, 5.518, 22.259], [6.985, 10.772, 21.976], [9.756, 5.517, 23.727], [4.459, 7.278, 21.784], [11.123, 2.022, 22.26], [2.891, 4.733, 15.778], [5.87, 9.024, 22.269], [4.457, 10.776, 21.781], [8.458, 10.771, 23.361], [9.717, 3.763, 21.776], [9.896, 7.162, 19.687], [8.461, 7.271, 23.361], [8.461, 3.768, 23.359], [8.919, 2.523, 18.2], [9.33, 3.789, 15.498], [4.5, 9.028, 23.741], [5.013, 3.46, 15.332], [8.104, 7.228, 18.913], [9.711, 7.273, 21.776], [1.453, 9.439, 18.385], [8.556, 9.373, 17.566], [2.059, 9.023, 23.788], [3.374, 5.308, 19.715], [3.208, 7.273, 23.366], [5.084, 3.89, 19.616], [6.994, 3.771, 21.968], [5.862, 2.111, 20.174], [6.323, 9.882, 14.234], [6.725, 6.044, 17.88], [1.744, 3.77, 21.968], [7.316, 5.519, 23.789], [8.451, 1.939, 15.382], [7.987, 5.882, 16.432], [5.599, 8.789, 20.136], [3.21, 3.771, 23.362], [0.728, 2.288, 19.931], [10.746, 5.78, 16.393], [1.737, 7.273, 21.975], [10.362, 8.018, 17.739], [1.735, 10.774, 21.975], [8.859, 5.693, 14.743], [3.206, 10.774, 23.365], [9.752, 9.023, 23.731], [5.886, 5.737, 20.066], [4.225, 7.276, 19.711], [4.501, 2.023, 23.737], [4.466, 3.769, 21.78], [1.817, 4.051, 19.626], [6.986, 7.274, 21.977], [2.064, 5.52, 23.788], [11.122, 9.024, 22.261], [5.877, 5.52, 22.264], [5.283, 5.42, 15.814], [4.633, 0.557, 18.054], [10.912, 8.804, 20.091], [9.707, 10.774, 21.774], [6.11, 4.152, 17.993], [1.041, 3.7, 17.843], [7.312, 9.022, 23.791], [6.606, 2.456, 15.651], [2.42, 6.867, 17.349], [2.059, 2.026, 23.79], [3.66, 2.275, 16.266], [0.814, 3.947, 15.801], [7.398, 7.251, 14.067], [4.505, 5.522, 23.733], [9.751, 2.018, 23.734], [2.242, 7.008, 14.866], [0.831, 7.521, 15.926], [2.991, 8.714, 19.316], [11.026, 5.548, 20.054], [2.054, 0.87, 18.012], [6.313, 8.334, 14.948], [10.161, 10.62, 18.361], [10.517, 1.916, 18.176], [4.856, 6.9, 17.735], [1.503, 9.178, 16.34], [3.665, 6.394, 16.113], [8.613, 10.582, 16.106], [7.496, 10.374, 18.789], [9.479, 0.996, 11.202], [4.538, 7.803, 15.118], [6.953, 8.398, 16.648]]}, "run_times": ["melt and quench of 2 cells with the learned potential PET-MAD, 64 runs (160 atoms): 2,167 to 4,503 s each on 4 vCPUs (AMD EPYC, Intel Xeon).", "r²SCAN relaxation, 128 runs (160 atoms): 120 to 863 s each on 16 vCPUs (AMD EPYC, Intel Xeon).", "HSE06 single point, 4 runs (160 atoms): 440 to 1,287 s each on 16 vCPUs (AMD EPYC, Intel Xeon)."]}